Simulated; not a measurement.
{"formula": "KLuW2O8", "space_group": "C2/c", "property": "the optical frequencies, with the atoms that move in each", "method": {"name": "lattice dynamics at Γ, starting from the crystal as relaxed in PBE", "program": "our DFT code", "run_in": "PBE", "as_run": ["Our DFT code calculated the vibrations at Γ by perturbation theory in PBE, for the relaxed crystal."], "in_general": "The harmonic frequencies at the zone centre of the primitive cell are calculated in the ground state's own method and magnetic order, for a metal or an insulator. They leave out the longitudinal shift, anharmonicity and the rest of the zone, so they can't show that a crystal is stable. Against 15 or more crystals' measurements, r²SCAN's and HSE06's highest frequency was typically 2 or 3% off, more if soft. Our DFT code gives the force constants, or VASP the forces on displaced atoms, from which our own scripts take them. The scripts impose the crystal's symmetry and the acoustic sum rule, and find the modes."}, "notes": ["Our DFT code calculated the vibrations at Γ by perturbation theory in PBE, for the relaxed crystal."], "values": {"lowest_optical_vibration_at_Γ_in_cm⁻¹": 54, "highest_vibration_at_Γ_without_the_longitudinal_shift_in_cm⁻¹": 907}, "structure": {"cell": {"a": 10.862, "b": 10.361, "c": 7.588, "beta": 131.27}, "sites": [["K", "4e", 0, 0.2029, 0.25], ["Lu", "4e", 0, 0.7745, 0.25], ["W", "8f", 0.1969, 0.4983, 0.2342], ["O", "8f", 0.0185, 0.3904, 0.9625], ["O", "8f", 0.1325, 0.0906, 0.6945], ["O", "8f", 0.1915, 0.425, 0.4438], ["O", "8f", 0.2129, 0.153, 0.1171]], "relaxed_in": "PBE", "starting_structure": "a measured one from the Crystallography Open Database"}, "notes_on_the_results": {"notes": ["Optical vibrations at Γ in cm⁻¹, each with the element that has the largest share of its kinetic energy: 54 (56% Lu), 83 (80% W), 88 (51% Lu), 96 (39% W), 98 (47% W), 102 (51% K), 104 (49% W), 105 (67% K), 106 (64% Lu), 112 (53% W), 119 (84% K), 121 (48% K), 127 (50% W), 130 (59% K), 143 (46% K), 143 (66% K), 146 (54% O), 157 (81% O), 159 (68% W), 168 (60% O), 174 (40% W), 187 (53% O), 205 (63% O), 207 (52% W), 208 (88% O), 223 (90% O), 225 (95% O), 242 (58% O), 257 (84% O), 268 (77% O), 274 (91% O), 279 (98% O), 279 (99% O), 284 (95% O), 293 (98% O), 304 (89% O), 310 (95% O), 325 (94% O), 327 (94% O), 336 (89% O), 346 (85% O), 353 (93% O), 360 (94% O), 377 (94% O), 386 (88% O), 401 (96% O), 408 (96% O), 414 (97% O), 419 (98% O), 431 (99% O), 441 (87% O), 500 (100% O), 503 (100% O), 560 (92% O), 575 (92% O), 626 (98% O), 632 (98% O), 708 (95% O), 724 (93% O), 731 (95% O), 751 (92% O), 751 (91% O), 752 (93% O), 777 (91% O), 808 (93% O), 846 (99% O), 879 (97% O), 891 (98% O), 907 (97% O). In a polar crystal these are the transverse frequencies.", "Each element's frequency in cm⁻¹, if one of its atoms moved in every primitive cell, all in step, with the other atoms held, as a root mean square over sites and directions: K 123, Lu 129, W 259 and O 499. The root mean square of all the frequencies at Γ, with the three acoustic ones as zero, is 424 cm⁻¹."]}, "run_times": {"this_calculation": ["Our DFT code, PBE DFPT Γ-point phonons with their ground state (24 atoms, 3×3×3 k-mesh): 6.1 min on 16 vCPUs (Intel Xeon)."]}}